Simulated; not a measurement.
{"formula": "C2H2O4", "space_group": "P2_1/c", "property": "band gap", "method": {"name": "HSE06, without phonons or spin–orbit coupling, but for the values that name the coupling", "program": "dft", "known_error": "In our tests on crystals of molecules or rare-gas atoms, HSE06's gap was 2 to 4.6 eV narrower than our G₀W₀'s and 3.8 narrower than one measured band gap, though 0.3 above one edge of absorption."}, "notes": ["HSE06's band edges were sought on its k-mesh, at points where the ground state's bands lie at or near their edges, and where its own levels pointed to a narrower gap. So a place that symmetry doesn't fix is usually taken from those bands, and is only rough.", "Coordinates of k are in the reciprocal axes of the conventional cell."], "structure": {"cell": {"a": 5.262, "b": 5.755, "c": 5.3, "beta": 117.01}, "sites": [["C", "4e", 0.1446, 0.0025, -0.0015], ["H", "4e", 0.4731, 0.1034, 0.8019], ["O", "4e", 0.177, 0.1081, 0.815], ["O", "4e", 0.3397, 0.6109, 0.7087]], "relaxed_in": "r²SCAN+rVV10", "starting_structure": "a measured one from the Crystallography Open Database"}, "values": {"band_gap_eV": 4.98, "gap_type": "indirect", "valence_top_at": "zone-boundary point k = (0.5, 0, 0)", "conduction_bottom_at": "near k = (0.07, 0, 0.24)", "least_direct_gap_eV": 5.21, "least_direct_gap_at": "zone-boundary point k = (0.5, 0, 0)", "band_gap_with_spin_orbit_eV": 4.98}, "ground_state": {"method": "r²SCAN+rVV10", "program": "dft", "energy_above_hull_meV_per_atom": 93, "band_gap_eV": 3.66, "magnetic_order": "none"}, "notes_on_the_results": {"notes": ["Spin–orbit coupling doesn't change the gap in r²SCAN on this structure, and so is taken not to change HSE06's.", "The remaining notes are on the crystal's structure and ground state.", "Its volume ends 9% smaller than in the measured structure from which it began. The calculation leaves out thermal and zero-point expansion."]}, "run_times": {"this_property": ["HSE06 single point with band energies (16 atoms, 32 k-points, bands at 7 k-points): 14 s on 16 vCPUs (Intel Xeon).", "r²SCAN single point, 2 runs (16 atoms): 8 s (60 k-points) and 19 s (256 k-points) on 4 vCPUs (Intel Xeon).", "r²SCAN single point with band energies (16 atoms, 60 k-points, bands at 121 k-points): 5 s on 16 vCPUs (Intel Xeon).", "r²SCAN single point with band energies (16 atoms, 60 k-points, bands at 21 k-points): 4 s on 4 vCPUs (AMD EPYC).", "r²SCAN+SOC single point with band energies (16 atoms, 60 k-points, with a search for the band edges over many further k-points): 14 s on 16 vCPUs (Intel Xeon).", "Together these used 11 vCPU-minutes.", "Of these, the runs added for a study of the band edges with spin–orbit coupling (methods run: r²SCAN, r²SCAN+SOC) used 7.1 vCPU-minutes.", "A calculation may also rest on runs that weren't added for it."]}}